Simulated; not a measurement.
{"formula": "Na3SbS3", "space_group": "P2_13", "property": "elastic stiffness", "method": {"name": "r²SCAN, from the stresses under strains of about 1% with the atoms relaxed, at 0 K", "program": "dft", "known_error": "In our tests of r²SCAN on semiconductors and insulators without moments, the bulk modulus was typically 6% from the measured one (167 crystals), and the shear modulus 4%, mostly too high (57)."}, "notes": ["The constants are the independent ones, in Voigt's notation.", "The first three moduli are a polycrystal's, as Hill's means of Reuss's and Voigt's bounds, and they give the sound speeds and the Debye temperature. The hydrostatic bulk modulus is a single crystal's, in the limit of zero pressure. The minimum conductivity is Cahill's estimate of what vibrations alone would carry in the same solid fully disordered, at high temperature, and isn't the crystal's.", "An elastically stable crystal can still have unstable vibrations.", "The values leave out spin–orbit coupling.", "The remaining notes are on the crystal's structure and ground state.", "A real form can lie above another if it is made at high pressure or temperature. DFT can also misrank two forms, as r²SCAN puts rutile above anatase, and hcp Co above bcc.", "The gap in r²SCAN is typically 20 to 30% too narrow, by our tests."], "values": {"bulk_modulus_GPa": 25.1, "shear_modulus_GPa": 13.0, "young_modulus_GPa": 33.3, "poisson_ratio": 0.28, "elastically_stable": true, "elastic_constants_GPa": {"C11": 42.7, "C12": 16.3, "C44": 12.9}, "density_g_per_cm3": 2.93, "hydrostatic_bulk_modulus_GPa": 25.1, "bulk_modulus_bounds_GPa": [25.1, 25.1], "shear_modulus_bounds_GPa": [13.0, 13.0], "universal_anisotropy_index": 0.0, "bulk_over_shear_modulus": 1.93, "young_moduli_along_x_y_z_GPa": [33.7, 33.7, 33.7], "linear_compressibilities_along_x_y_z_per_TPa": [13.3, 13.3, 13.3], "longitudinal_sound_speed_km_per_s": 3.81, "transverse_sound_speed_km_per_s": 2.11, "mean_sound_speed_km_per_s": 2.35, "debye_temperature_K": 245, "minimum_lattice_thermal_conductivity_W_per_m_K": 0.55}, "structure": {"cell": {"a": 8.661}, "sites": [["Na", "4a", 0.0603, 0.0603, 0.0603], ["Na", "4a", 0.5691, 0.5691, 0.5691], ["Na", "4a", 0.8261, 0.8261, 0.8261], ["Sb", "4a", 0.2843, 0.2843, 0.2843], ["S", "12b", 0.0146, 0.2496, 0.3574]], "relaxed_in": "r²SCAN", "starting_structure": "a calculated one from the Materials Project"}, "ground_state": {"method": "r²SCAN", "program": "dft", "energy_above_hull_meV_per_atom": 8, "magnetic_order": "none"}, "notes_on_the_results": {"notes": ["The remaining notes are on the crystal's structure and ground state.", "The crystal lies 8 meV per atom above another structure of this formula, one built by analogy with a form of Na₃SbO₃, in space group I-43m."]}, "run_times": {"this_property": ["r²SCAN relaxation in a fixed cell for the elastic constants, 3 runs (28 atoms, 32 k-points): from 17 s (4 steps) to 49 s (5 steps) on 16 vCPUs (AMD EPYC), summing to 1.8 min."]}}